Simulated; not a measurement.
{"formula": "Zr2FeZn", "space_group": "P4/mmm", "property": "relaxed structure and formation energy", "method": {"name": "r²SCAN", "program": "dft", "known_error": "On magnetic metals in our tests, it missed measured formation enthalpies by 0.08 eV per atom and volumes by 2% on average. Its competing phases and elements may have used any of our builds. Put on one zero, their energies agreed within 0.13 meV per atom in nine of ten, but about one magnetic run in fifty ended in another state."}, "notes": ["A learned potential took the relaxation's first steps, and DFT finished it. No distortion of lower symmetry was looked for, except any that an order of spins or orbitals brings, so the crystal may be unstable against one.", "The hull is built from a list of measured and predicted phases of these elements, in the same method. Most of those were relaxed by a learned potential and then loosely by DFT, which in a few left the potential's cell as it was.", "In our tests the cohesive energies of 22 transition metals missed by 0.4 eV per atom on average, and a compound carries its elements' errors in proportion.", "The states at the Fermi level are averaged over about 0.1 eV.", "The formation energy is relative to ω-Zr (lower in r²SCAN than its usual form), ferromagnetic bcc Fe and hcp Zn.", "Our list of phases has no other structure of this formula, so none was compared.", "r²SCAN puts the magnetic metals Cr, Fe and Co too low in energy beside many of their compounds, so one that has been made can seem unstable, most of all where that element is among its competing phases. In our tests, the formation energies of CoSb, Co₂P, Zr₂Co, HfCo₂, FeGe, FeSi and Cr₃Si lay about 0.1 to 0.2 eV per atom above measured ones, but those of Pt's alloys with Cr or Fe (CrPt₃, FePt, FePt₃ and Fe₃Pt) lay about as far below.", "r²SCAN can give a metal moments that are too large, or that the real one lacks, and can choose the wrong order."], "structure": {"cell": {"a": 4.6, "c": 3.34}, "sites": [["Zr", "2e", 0, 0.5, 0.5], ["Fe", "1a", 0, 0, 0], ["Zn", "1c", 0.5, 0.5, 0]], "relaxed_in": "r²SCAN", "before_relaxation": {"source": "a calculated one from the Alexandria database", "space_group": "P4/mmm", "cell": {"a": 4.6, "c": 3.293}, "sites": [["Zr", "2e", 0, 0.5, 0.5], ["Fe", "1a", 0, 0, 0], ["Zn", "1c", 0.5, 0.5, 0]]}}, "values": {"formation_energy_eV_per_atom": -0.154, "energy_above_hull_meV_per_atom": 82, "cohesive_energy_eV_per_atom": 4.53, "band_gap_eV": 0.0, "states_at_fermi_level_per_eV_per_atom": 0.6, "unenhanced_sommerfeld_coefficient_mJ_per_K2_per_mol_of_atoms": 1.42, "density_g_per_cm3": 7.14, "volume_Å3_per_atom": 17.67, "magnetic_order": "ferrimagnetic", "kind_of_order_is_decided_in_this_method": true, "net_moment_μB_per_formula_unit": 0.37, "dimensions_of_bonding": 3, "is_polar": false, "nearest_neighbours_Å": {"Zr–Fe": 2.84, "Zr–Zn": 2.84}, "neighbours": {"Zr": "4 Fe at 2.84 Å, 4 Zn at 2.84 Å and 6 Zr (4 at 3.25 and 2 at 3.34 Å)", "Fe": "8 Zr at 2.84 Å, 4 Zn at 3.25 Å and 2 Fe at 3.34 Å", "Zn": "8 Zr at 2.84 Å and 4 Fe at 3.25 Å"}, "shortest_distances_of_other_pairs_Å": {"Zn–Zn": 3.34}, "lowest_mixture_of_other_formulas": [{"formula": "ZrZn", "space_group": "Pm-3m", "share_of_atoms": 0.5, "formation_energy_eV_per_atom": -0.322, "structure_is_from": "the Materials Project"}, {"formula": "ZrFe2", "space_group": "Fd-3m", "share_of_atoms": 0.375, "formation_energy_eV_per_atom": -0.199, "structure_is_from": "the Materials Project"}, {"formula": "Zr", "share_of_atoms": 0.125}], "energy_above_that_mixture_meV_per_atom": 82}, "run_times": {"relaxation_and_ground_state": ["The learned potential PET-OMat, first guess at the structure, which DFT may not use (4 atoms): 8 s on 4 vCPUs (Intel Xeon).", "r²SCAN single point, 4 runs (spin-polarised): from 5 s (4 atoms, 175 k-points) to 12 s (4 atoms, 384 k-points, light settings) on 4 vCPUs (AMD EPYC), summing to 37 s.", "r²SCAN relaxation (4 atoms, 512 k-points, spin-polarised, 6 steps): 16 s on 4 vCPUs (AMD EPYC).", "r²SCAN relaxation, 5 runs (spin-polarised): from 7 s (8 atoms, 252 k-points, 5 steps) to 40 s (16 atoms, 140 k-points, 5 steps) on 16 vCPUs, summing to 87 s.", "r²SCAN single point, 14 runs: from 3 s (4 atoms, 432 k-points, light settings) to 30 s (8 atoms, 192 k-points, spin-polarised, light settings) on 4 vCPUs (AMD EPYC), summing to 2.9 min.", "r²SCAN single point, 3 runs (16 atoms, spin-polarised): from 9 s (128 k-points, light settings) to 74 s (792 k-points) on 16 vCPUs, summing to 97 s.", "r²SCAN single point with band energies (4 atoms, 3,168 k-points, bands at 282 k-points, spin-polarised): 19 s on 16 vCPUs (Intel Xeon).", "Together these used 70 vCPU-minutes."]}}